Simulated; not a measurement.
{"formula": "MoSe2", "space_group": "P-6m2", "property": "Pockels effect", "method": {"name": "r²SCAN perturbation theory for χ⁽²⁾, the Raman tensors and the Born charges, and r²SCAN+rVV10 finite displacements for the vibrations at Γ, in a clamped cell at 0 K and at low optical frequency", "program": "The DFT code, with our own scripts for combining those by Veithen, Gonze and Ghosez's formula", "known_error": "In our tests on three crystals whose gaps in r²SCAN are under 1.5 eV, CdSe's r was 0.9 times the measured one, GaAs's 1.4 times, and CuCl's had the wrong sign."}, "notes": ["r is in Voigt's notation, with x along a and z along c. Symmetry gives the entries that aren't listed, and all change sign in the inverted crystal.", "Each largest value is over all polarisations of the light and directions of the field. The field's sense, which isn't given, is the one that makes r positive, and its parts' signs follow that.", "A field E changes the refractive index n by −n³rE/2.", "The remaining notes are on the crystal's structure and ground state.", "The gap in r²SCAN+rVV10 is typically 20 to 30% too narrow, by our tests."], "caution": "The crystal's structure or ground state is in some doubt; see the notes after the results.", "structure": {"cell": {"a": 3.302, "c": 7.165}, "sites": [["Mo", "1a", 0, 0, 0], ["Se", "2h", "1/3", "2/3", 0.2314]], "relaxed_in": "r²SCAN+rVV10", "starting_structure": "a calculated one from the Alexandria database"}, "values": {"largest_r_pm_per_V": 0.03, "largest_n3r_pm_per_V": 1.85, "largest_n3r_over_the_permittivity_along_the_field_pm_per_V": 0.13, "of_the_largest_r": {"light_polarised": "along a", "field": "at θ = 90° from z and φ = 90° from x", "electrons_part_pm_per_V": -0.08, "ions_part_pm_per_V": 0.12, "clamped_permittivity_along_the_field": 14.9, "vibrations_that_give_most": [{"frequency_cm-1": 288, "part_pm_per_V": 0.12, "kinetic_energy": "62% on Mo and 38% on Se"}]}, "of_the_largest_n3r_over_the_permittivity": {"light_polarised": "along a", "field": "at θ = 42° from z and φ = 90° from x", "refractive_index": 3.808, "r_pm_per_V": 0.02, "electrons_part_pm_per_V": -0.06, "ions_part_pm_per_V": 0.08, "clamped_permittivity_along_the_field": 9.21, "vibrations_that_give_most": [{"frequency_cm-1": 288, "part_pm_per_V": 0.08, "kinetic_energy": "62% on Mo and 38% on Se"}]}, "r_pm_per_V": {"r22": 0.03}, "electrons_parts_pm_per_V": {"r22": -0.08}, "ions_parts_pm_per_V": {"r22": 0.12}, "refractive_indices_for_light_polarised": {"across c": 3.808, "along c": 2.141}}, "measured": ["Measured on MoSe2 (2H, P63/mmc): refractive index 4.22 (single crystal, in the basal plane, 77 K, long-wavelength limit, n-type).", "Measured on MoSe2 (P63/mmc): refractive index 4.22.", "Measured on MoSe2 (layered, uniaxial, P63/mmc): refractive index 4.21 (at 1550 nm, in the basal plane, spectroscopic ellipsometry).", "Measured on MoSe2 (2H, P63/mmc): refractive index 3.26 (at 400 nm, Kramers-Kronig reflectivity)."], "ground_state": {"method": "r²SCAN+rVV10", "program": "dft", "energy_above_hull_meV_per_atom": 26, "magnetic_order": "none"}, "notes_on_the_results": {"notes": ["The electrons' response keeps r²SCAN's own gap, which is about 1.5 eV on its k-mesh, though a mesh can miss the band edges. The cell is clamped, as above its acoustic resonances, so the part that a piezoelectric strain adds is left out.", "The product n³r is largest for about the same light and field as r.", "The remaining notes are on the crystal's structure and ground state.", "In a separate calculation of its elastic constants at 0 K, a strain lowered the structure's energy, so it came out mechanically unstable. These values are for it undistorted.", "The crystal lies 26 meV per atom above another structure of this formula, one from the Materials Project in space group R3m.", "Another structure of this formula, one from the Materials Project in space group P6_3/mmc, lies 20 meV per atom below the crystal."]}, "run_times": {"this_property": ["r²SCAN DFPT Raman tensors and χ⁽²⁾ with their ground state (3 atoms, 196 k-points, 500-point k-mesh for the density and further k-points of its own for the field's response): 37 s on 16 vCPUs (Intel Xeon).", "r²SCAN+rVV10 finite-difference Γ-point phonons with their ground state (3 atoms, 256 k-points): 30 s on 4 vCPUs (Intel Xeon).", "r²SCAN DFPT permittivity and Born charges with their ground state (3 atoms, 256 k-points, further k-points of its own for the field's response): 26 s on 4 vCPUs (Intel Xeon).", "Together these used 14 vCPU-minutes."]}}